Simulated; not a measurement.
{"material": "amorphous SiO₂/largely crystalline HfO₂ with an oxide layer of 75% Nb and 25% Ba", "family": "dipole layers between amorphous silica and largely crystalline hafnia", "design": {"dopant": "Nb", "codopant": "Ba", "share": 25}, "added_cations_1e14_per_cm2": {"Ba": 1.81, "Nb": 5.44}, "method": "Learned potentials made this structure. NEP89 quenched the two films, and PET-MAD relaxed them, and then, with every mass set to 25 u, melted the middle of the stack at 5000 K, held it at 3200 K for 4.5 ps, cooled it to 1400 K in 9 ps and then to 100 K, and relaxed it. r²SCAN at 500 eV (PAW, Γ point, dipole correction) then relaxed it for up to 12 steps, towards 0.12 eV/Å. Atoms tagged 0 stayed where the potentials put them, and those tagged 2 moved as one body. The undoped stacks' and crystalline oxides' values were calculated beforehand in the DFT code, with the same PAW files. A threshold shift is the vacuum step of a blank, which is the same stack with a layer of HfO₂, less this stack's.", "check_against_measurements": "This method missed its check: for six elements, differences between mean shifts were 0.32 V off, where 0.25 was allowed and predicting no change gives 0.44. That supports a large change's direction, and not its size. The other quantities are unchecked. No measured shift was compared for Ba. No measured shift was compared for Nb.", "limits": "There is no silicon channel, gate metal or fixed charge, and the layer was put at the interface by hand. The potentials have no explicit long-range electrostatics. PET-MAD's energies favour large dipoles more than r²SCAN's do, so it probably exaggerates differences between layers. The slab's free faces can set its gap. The melt's height is fixed by an assumed volume for each oxide, which the added thickness mostly repeats.", "note": "This is one small glass. Its step scatters from glass to glass by 0.6 to 1.2 V, depending on the layer, so only the mean of many is a prediction. A state's shares are as the DFT code divides it among the atoms, and another division would give other shares.", "zero_of_the_shifts": "The blank only adds HfO₂ to HfO₂, which should shift nothing, yet its vacuum step lies 0.26 ± 0.05 V from that of the stack with no layer, for an unknown cause. So the zero of these shifts is unsure by about that much, and those from the blank were mostly more negative than the measured ones.", "threshold_shift_of_all_cells_V": {"mean": -0.672, "standard_error": 0.066, "cells": 127, "mean_from_the_stack_with_no_layer": -0.406}, "r2SCAN": {"vacuum_step_hafnia_less_silica_eV": -1.386, "slab_gap_eV": 3.327, "highest_filled_state_shares": {"O": 0.95, "Si": 0.0, "Hf": 0.05, "Nb": 0.0, "Ba": 0.0}, "lowest_empty_state_shares": {"O": 0.33, "Si": 0.01, "Hf": 0.02, "Nb": 0.64, "Ba": 0.0}, "threshold_shift_V": -0.289, "largest_force_left_eV_per_angstrom": 0.119, "dopants": {"Ba": {"effective_coordination_number": 5.65, "oxygen_bond_angstrom": 2.763, "share_of_its_oxygens_on_Si": 0.14, "share_of_its_oxygens_on_Hf": 0.79}, "Nb": {"effective_coordination_number": 4.47, "oxygen_bond_angstrom": 1.91, "share_of_its_oxygens_on_Si": 0.46, "share_of_its_oxygens_on_Hf": 0.43}}, "Si_O_Si_bridges": 41, "oxygens_on_one_Si": 14, "O_O_bonds": 0}, "structure_from_the_learned_potentials": {"cell_angstrom": [10.5, 10.5, 30.0], "elements": "O O O Si O O O Si Si Si O O O O Si O O O O O O O O O O Si Si O O O Si Si O Si O O Si O O O Si Si Si O Si O O Si O O O O O O O O Si O Si O O Si Si O Si O Si Si O Si O O O Hf O O Hf O O Hf O O O Hf O O Hf Hf Hf O O Hf Hf O O O Hf Hf O O O O O O O Hf O Hf Hf Hf O O O O O O O Hf O O Hf O O Hf O Hf O O O Hf Hf O Hf O O O O O O O O Hf Hf O O O Nb O O O Ba Nb O Nb O Nb O O O O Nb O O O O O Nb O Ba", "tags": "1001110110101101100000101001101011100010000010100111001000101100001101112212211111121222211122112122221221111212122211112211211111112121122221211111111111111111111111111", "positions_angstrom": [[7.894, 0.722, 12.171], [8.244, 7.063, 5.232], [1.873, 1.411, 7.051], [2.286, 4.595, 10.818], [2.257, 2.446, 13.307], [2.26, 6.08, 10.182], [1.326, 9.439, 7.32], [7.213, 6.31, 11.002], [10.292, 2.914, 9.642], [7.905, 9.722, 8.528], [7.897, 3.222, 11.951], [9.821, 8.393, 6.51], [8.434, 6.465, 12.016], [5.921, 3.511, 16.867], [4.308, 3.884, 6.441], [1.998, 0.052, 12.234], [5.992, 2.967, 10.025], [9.495, 9.501, 8.857], [7.973, 9.884, 5.317], [5.726, 4.216, 5.717], [7.394, 2.097, 5.584], [3.8, 10.243, 7.546], [9.846, 2.249, 13.424], [7.485, 3.846, 7.634], [7.488, 5.89, 9.458], [7.238, 3.66, 6.021], [0.405, 1.994, 6.801], [1.201, 3.567, 10.21], [6.203, 5.102, 11.595], [1.698, 5.361, 7.787], [5.147, 8.075, 11.98], [2.68, 9.256, 8.168], [3.759, 3.994, 10.523], [2.216, 9.224, 11.329], [9.819, 1.881, 10.783], [7.784, 0.582, 7.647], [1.443, 4.853, 6.257], [3.001, 4.612, 5.746], [0.968, 4.636, 14.61], [8.394, 4.509, 5.242], [8.338, 4.94, 8.492], [3.43, 1.327, 7.441], [1.965, 6.646, 8.726], [0.536, 7.417, 8.784], [7.424, 9.829, 11.497], [4.382, 4.26, 8.044], [9.332, 4.189, 9.51], [0.031, 8.687, 7.913], [7.431, 8.528, 7.489], [2.261, 9.597, 9.732], [3.689, 8.601, 11.582], [6.115, 9.338, 12.402], [0.649, 3.451, 6.164], [0.347, 5.81, 5.454], [7.066, 9.978, 9.892], [4.195, 2.248, 6.354], [9.213, 5.822, 5.769], [9.158, 5.789, 7.396], [6.383, 3.464, 11.532], [9.852, 1.128, 5.92], [6.985, 7.534, 19.212], [2.495, 0.857, 13.549], [8.248, 0.815, 6.093], [3.086, 7.684, 8.108], [8.273, 8.459, 6.074], [10.147, 2.132, 8.196], [0.66, 6.076, 15.392], [4.544, 3.262, 9.325], [3.798, 1.894, 8.913], [8.91, 1.968, 12.124], [1.004, 8.216, 11.79], [6.075, 7.46, 10.794], [9.144, 1.051, 22.492], [5.221, 9.887, 23.193], [7.428, 2.787, 20.49], [3.947, 2.745, 24.39], [5.42, 6.208, 22.88], [10.153, 10.065, 20.463], [9.441, 8.024, 22.123], [7.964, 4.796, 20.613], [4.849, 2.695, 20.711], [0.067, 5.733, 16.873], [1.35, 4.274, 19.149], [2.84, 7.77, 24.137], [7.686, 9.758, 20.235], [1.052, 4.421, 22.697], [5.314, 2.675, 22.85], [7.774, 1.008, 24.028], [0.383, 6.417, 22.68], [3.964, 0.318, 13.923], [6.856, 9.488, 17.314], [4.148, 0.702, 20.455], [2.6, 4.424, 24.0], [3.401, 9.725, 24.585], [8.975, 3.905, 22.252], [7.264, 6.717, 21.791], [10.482, 2.619, 22.957], [1.299, 0.802, 19.874], [6.02, 8.156, 23.682], [6.869, 5.995, 24.377], [3.807, 4.328, 22.354], [6.335, 4.393, 22.473], [4.281, 5.864, 17.027], [8.734, 9.529, 23.99], [1.146, 8.366, 23.227], [0.47, 6.17, 18.95], [2.592, 2.982, 16.202], [8.673, 7.967, 20.178], [6.001, 2.922, 18.907], [7.995, 7.63, 23.552], [4.391, 8.524, 18.647], [9.143, 2.678, 24.51], [5.243, 3.188, 12.643], [1.469, 2.754, 24.562], [1.571, 6.179, 24.441], [1.124, 0.762, 23.022], [2.437, 9.787, 20.647], [2.548, 0.9, 16.856], [10.234, 2.742, 16.182], [1.474, 6.787, 20.943], [10.232, 9.858, 22.428], [3.874, 7.798, 22.478], [9.72, 7.752, 18.582], [10.21, 3.057, 18.228], [6.158, 0.065, 24.768], [3.142, 4.103, 20.323], [5.1, 9.506, 21.03], [10.235, 2.197, 20.278], [9.609, 6.063, 20.673], [3.2, 7.773, 20.327], [8.463, 1.149, 20.17], [4.572, 0.912, 16.537], [7.906, 4.321, 23.875], [2.181, 7.195, 18.548], [6.438, 0.946, 22.463], [4.026, 3.576, 18.56], [2.315, 2.224, 20.847], [6.668, 2.76, 24.358], [9.299, 6.054, 23.888], [3.824, 0.948, 22.514], [4.025, 6.036, 24.399], [3.262, 7.774, 16.829], [2.7, 1.144, 24.161], [3.107, 0.88, 18.781], [4.307, 4.643, 14.678], [2.548, 4.957, 12.39], [5.281, 10.266, 15.261], [9.061, 4.583, 18.786], [5.853, 0.811, 19.2], [0.761, 1.19, 17.97], [7.367, 6.064, 17.144], [9.832, 7.91, 12.748], [6.491, 4.81, 19.283], [4.15, 4.09, 16.646], [4.066, 5.97, 20.481], [0.778, 2.824, 14.605], [10.121, 6.704, 14.304], [9.671, 9.241, 13.879], [2.318, 9.485, 16.704], [4.843, 6.815, 12.993], [4.379, 4.938, 12.933], [8.679, 8.852, 11.498], [1.492, 0.822, 14.912], [4.856, 8.473, 15.688], [8.537, 1.762, 18.294], [6.945, 0.246, 14.89], [6.134, 9.275, 18.938], [2.042, 6.878, 15.534], [9.163, 10.485, 16.136]]}, "structure_after_r2SCAN": {"cell_angstrom": [10.5, 10.5, 30.0], "elements": "O O O Si O O O Si Si Si O O O O Si O O O O O O O O O O Si Si O O O Si Si O Si O O Si O O O Si Si Si O Si O O Si O O O O O O O O Si O Si O O Si Si O Si O Si Si O Si O O O Hf O O Hf O O Hf O O O Hf O O Hf Hf Hf O O Hf Hf O O O Hf Hf O O O O O O O Hf O Hf Hf Hf O O O O O O O Hf O O Hf O O Hf O Hf O O O Hf Hf O Hf O O O O O O O O Hf Hf O O O Nb O O O Ba Nb O Nb O Nb O O O O Nb O O O O O Nb O Ba", "tags": "1001110110101101100000101001101011100010000010100111001000101100001101112212211111121222211122112122221221111212122211112211211111112121122221211111111111111111111111111", "positions_angstrom": [[7.84, 0.637, 12.105], [8.244, 7.063, 5.232], [1.873, 1.411, 7.051], [2.257, 4.568, 10.795], [2.161, 2.348, 13.252], [2.261, 6.055, 10.17], [1.326, 9.439, 7.32], [7.139, 6.261, 10.978], [10.269, 2.893, 9.644], [7.905, 9.722, 8.528], [7.889, 3.149, 11.927], [9.821, 8.393, 6.51], [8.338, 6.405, 12.02], [5.764, 3.354, 16.752], [4.308, 3.884, 6.441], [1.884, -0.032, 12.181], [6.001, 2.942, 9.977], [9.495, 9.501, 8.857], [7.973, 9.884, 5.317], [5.726, 4.216, 5.717], [7.394, 2.097, 5.584], [3.8, 10.243, 7.546], [9.769, 2.082, 13.414], [7.485, 3.846, 7.634], [7.469, 5.885, 9.438], [7.238, 3.66, 6.021], [0.405, 1.994, 6.801], [1.194, 3.531, 10.178], [6.176, 5.02, 11.571], [1.698, 5.361, 7.787], [5.064, 7.98, 11.951], [2.68, 9.256, 8.168], [3.755, 3.989, 10.522], [2.139, 9.138, 11.305], [9.803, 1.836, 10.762], [7.784, 0.582, 7.647], [1.443, 4.853, 6.257], [3.001, 4.612, 5.746], [0.725, 4.572, 14.469], [8.394, 4.509, 5.242], [8.338, 4.94, 8.492], [3.43, 1.327, 7.441], [1.965, 6.646, 8.726], [0.536, 7.417, 8.784], [7.341, 9.752, 11.445], [4.382, 4.26, 8.044], [9.321, 4.181, 9.517], [0.031, 8.687, 7.913], [7.431, 8.528, 7.489], [2.24, 9.566, 9.724], [3.6, 8.507, 11.588], [6.044, 9.242, 12.342], [0.649, 3.451, 6.164], [0.347, 5.81, 5.454], [6.999, 9.945, 9.847], [4.195, 2.248, 6.354], [9.213, 5.822, 5.769], [9.158, 5.789, 7.396], [6.378, 3.387, 11.505], [9.852, 1.128, 5.92], [6.814, 7.357, 18.97], [2.381, 0.755, 13.499], [8.248, 0.815, 6.093], [3.086, 7.684, 8.108], [8.273, 8.459, 6.074], [10.147, 2.132, 8.196], [0.454, 5.991, 15.294], [4.548, 3.257, 9.318], [3.798, 1.894, 8.913], [8.872, 1.867, 12.09], [0.926, 8.12, 11.726], [5.96, 7.362, 10.743], [8.861, 0.834, 22.347], [4.937, 9.67, 23.048], [7.188, 2.591, 20.358], [3.663, 2.528, 24.246], [5.136, 5.991, 22.735], [9.894, 9.859, 20.327], [9.16, 7.814, 21.984], [7.712, 4.604, 20.48], [4.606, 2.499, 20.566], [-0.124, 5.611, 16.764], [1.12, 4.078, 19.026], [2.556, 7.553, 23.992], [7.438, 9.538, 20.108], [0.769, 4.204, 22.552], [5.03, 2.458, 22.705], [7.49, 0.791, 23.883], [0.099, 6.2, 22.535], [3.836, 0.195, 13.9], [6.538, 9.441, 17.133], [3.921, 0.5, 20.318], [2.316, 4.206, 23.855], [3.117, 9.508, 24.44], [8.702, 3.702, 22.119], [6.994, 6.497, 21.633], [10.198, 2.402, 22.812], [1.064, 0.585, 19.764], [5.736, 7.939, 23.537], [6.585, 5.778, 24.233], [3.523, 4.111, 22.21], [6.051, 4.176, 22.328], [4.093, 5.687, 16.899], [8.45, 9.312, 23.846], [0.862, 8.148, 23.082], [0.287, 6.004, 18.835], [2.377, 2.871, 16.043], [8.456, 7.767, 20.023], [5.785, 2.72, 18.769], [7.712, 7.412, 23.407], [4.187, 8.326, 18.512], [8.859, 2.461, 24.365], [5.222, 3.076, 12.578], [1.186, 2.536, 24.417], [1.287, 5.962, 24.296], [0.84, 0.545, 22.877], [2.195, 9.558, 20.51], [2.34, 0.739, 16.751], [10.096, 2.633, 16.106], [1.241, 6.582, 20.801], [9.948, 9.641, 22.284], [3.59, 7.581, 22.334], [9.555, 7.585, 18.47], [10.007, 2.876, 18.151], [5.874, -0.152, 24.623], [2.924, 3.899, 20.18], [4.84, 9.268, 20.878], [9.998, 1.982, 20.197], [9.366, 5.865, 20.535], [2.986, 7.576, 20.193], [8.21, 0.945, 20.044], [4.367, 0.863, 16.478], [7.623, 4.104, 23.73], [1.994, 7.003, 18.407], [6.154, 0.729, 22.319], [3.804, 3.368, 18.403], [2.09, 2.017, 20.694], [6.384, 2.543, 24.213], [9.015, 5.837, 23.743], [3.54, 0.731, 22.369], [3.742, 5.819, 24.254], [3.081, 7.622, 16.69], [2.416, 0.927, 24.016], [2.885, 0.655, 18.668], [4.26, 4.491, 14.579], [2.482, 4.885, 12.373], [5.138, 10.158, 15.271], [8.826, 4.39, 18.651], [5.656, 0.616, 19.111], [0.553, 1.022, 17.863], [7.242, 5.776, 16.954], [9.74, 7.862, 12.673], [6.254, 4.608, 19.151], [3.985, 3.924, 16.519], [3.863, 5.763, 20.363], [0.707, 2.753, 14.563], [9.893, 6.708, 14.296], [9.582, 9.246, 13.727], [2.133, 9.332, 16.61], [4.805, 6.711, 12.963], [4.334, 4.832, 12.844], [8.574, 8.744, 11.395], [1.347, 0.69, 14.822], [4.658, 8.342, 15.562], [8.322, 1.568, 18.177], [6.753, 0.175, 14.755], [5.92, 9.082, 18.786], [1.865, 6.741, 15.396], [8.978, 10.464, 15.963]]}, "run_times": ["melt and quench of 2 cells with the learned potential PET-MAD, 64 runs (169 atoms): 2,236 to 5,344 s each on 4 vCPUs (AMD EPYC, Intel Xeon).", "r²SCAN relaxation, 127 runs (169 atoms): 127 to 1,087 s each on 16 vCPUs (AMD EPYC, Intel Xeon).", "HSE06 single point, 4 runs (169 atoms): 777 to 958 s each on 16 vCPUs (Intel Xeon)."]}